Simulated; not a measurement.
{"material": "Na(110) on ZrO₂(111) (baddeleyite structure)", "family": "metal films on oxides and halides", "design": {"metal": "Na(110)", "substrate": "ZrO2(111)"}, "interface": "Na(110) on ZrO₂(111) (baddeleyite structure)", "metal_structure": "bcc", "model": "A clean film on a clean face, at 0 K. It is strained to a common cell with at least six of its atoms to a layer, and never to a smaller one or a multiple of that, even where the two lattices match, so it usually meets the face at many different sites. The work of adhesion is the work to part them, or twice the metal's surface energy if that is less. The contact angle follows from it by the Young–Dupré equation.", "method": "r²SCAN+rVV10 with PAW at 450 eV, in the DFT code. The learned potential PET-MAD searched for the face's reconstruction and the film's placing, and DFT relaxed the lowest that it found, with the ceramic's lower half held and the film's outer layers rigid. There is no dipole correction. Each material's crystal and surface energy, and an insulator's band edges, were calculated once beforehand, and aren't among this design's timed runs.", "check_against_measurements": {"summary": "The work of adhesion was compared with published wetting, mostly read at second hand (Harding 1970, Ogino 1973, Li 1992, Gladkikh 2015, and others). Nearly all is of liquid drops, whose works were divided by 0.78, the median ratio of the liquids' measured tensions to the calculated surface energies. On 46 pairs, changes were 0.73 J/m² off, against 0.84 for predicting none, but changes of substrate alone were no better than predicting none, and Fe, Co and Ni on silica came out about 1 J/m² too low. So the least change is supported only for a change of metal. A single contact angle, fitted to all pairs, does better, at 0.60. Pairs that reacted in the laboratory were left out, though some are allowed here, such as Ti on MgO. The angle was not scored, and the height and the barrier are unchecked. Three pairs that were found later, on Y₂O₃ and BaTiO₃, were missed by 0.4 to 0.6 J/m², and leave those figures nearly as they are. Only 16 of the listed crystals were compared, so the rest are unchecked, as are films of Sb, Bi and compounds.", "properties": {"work of adhesion": {"bar": "missed, with an error in a change of 0.73 J/m² where at most 0.45 was allowed, and 73% of signs right where 80% were needed", "least_change_taken_as_resolved": "0.8 J/m²"}}, "failed": {"a work of adhesion's change between two substrates": "an error in a change of 0.68 J/m², against a bar of 0.45 and 0.60 for predicting no change"}}, "warnings": ["A barrier below about 1 eV may be no barrier at all, since r²SCAN's Fermi level stops near its own conduction edge, which lies up to 0.8 eV below HSE06's."], "caution": "Some of these results are doubtful; see the notes after them.", "work_of_adhesion_J_per_m2": 0.53, "work_to_part_J_per_m2": 0.64, "work_to_part_before_sides_relax_J_per_m2": 0.71, "work_to_part_by_PET_MAD_J_per_m2": 0.59, "contact_angle_degrees": 0, "metal_surface_energy_J_per_m2": 0.26, "ceramic_surface_energy_mean_of_both_faces_J_per_m2": 1.57, "first_layer_above_highest_ceramic_atom_angstrom": 1.9, "first_layer_to_nearest_ceramic_atom": {"Na–O": {"least_angstrom": 2.22, "mean_angstrom": 2.32}, "Na–Zr": {"least_angstrom": 3.56, "mean_angstrom": 3.65}}, "in_the_top_angstrom_of_a_cell_of_the_bare_face": "4 O and 1 Zr", "area_angstrom2": 98.8, "film_principal_strains": [0.0069, -0.0206], "angle_as_laid_between_film_shortest_in_plane_bond_and_face_shortest_repeat_degrees": 0.0, "k_mesh": [4, 2, 1], "electron_barrier_with_HSE06_edges_eV": 0.52, "ceramic_HSE06_gap_on_its_mesh_eV": 5.23, "barrier_range_over_the_middle_atoms_eV": 0.76, "barrier_definition": "The bulk's HSE06 conduction edge, lined up on the electrostatic potential at the slab's middle atoms, less the slab's r²SCAN+rVV10 Fermi level. The range is the span of those atoms' line-ups. That span is between single sites of a thin, relaxed slab, and isn't the mean's error. In 173 test designs the innermost atoms alone moved the mean by at most about 0.25 eV.", "bulk_HSE06_and_r2SCAN_edges_seconds_on_16_CPUs": 103, "crystals": ["ZrO₂ is indexed in P21/c, with a = 5.131 Å, b = 5.232 Å, c = 5.290 Å, β = 99.2°, as DFT relaxed it."], "structure_relaxed_by_PET_MAD": {"cell_angstrom": [[7.328, 0.0, 0.0], [1.041, 13.487, 0.0], [0.0, 0.0, 29.883]], "elements": ["O", "O", "O", "O", "O", "O", "O", "O", "Zr", "Zr", "Zr", "Zr", "Zr", "Zr", "Zr", "Zr", "O", "O", "O", "O", "O", "O", "O", "O", "O", "O", "O", "O", "O", "O", "O", "O", "Zr", "Zr", "Zr", "Zr", "Zr", "Zr", "Zr", "Zr", "O", "O", "O", "O", "O", "O", "O", "O", "O", "O", "O", "O", "O", "O", "O", "O", "Zr", "Zr", "Zr", "Zr", "Zr", "Zr", "Zr", "Zr", "O", "O", "O", "O", "O", "O", "O", "O", "Na", "Na", "Na", "Na", "Na", "Na", "Na", "Na", "Na", "Na", "Na", "Na", "Na", "Na", "Na", "Na", "Na", "Na", "Na", "Na", "Na", "Na", "Na", "Na", "Na", "Na", "Na", "Na", "Na", "Na", "Na", "Na"], "positions_angstrom": [[3.321, 3.567, 5.5], [7.505, 10.31, 5.5], [6.253, 2.902, 5.769], [3.109, 9.646, 5.769], [1.007, 5.459, 5.839], [5.191, 12.203, 5.839], [4.826, 6.27, 6.024], [1.682, 13.013, 6.024], [2.987, 5.273, 6.437], [7.171, 12.016, 6.437], [6.577, 4.881, 6.503], [3.433, 11.625, 6.503], [4.346, 2.312, 6.693], [1.203, 9.055, 6.693], [0.361, 1.599, 6.773], [4.546, 8.342, 6.773], [5.783, 0.697, 7.093], [2.639, 7.441, 7.093], [2.43, 1.574, 7.156], [6.615, 8.318, 7.156], [4.626, 4.116, 7.619], [1.482, 10.86, 7.619], [0.308, 3.471, 7.751], [4.493, 10.214, 7.751], [6.794, 5.826, 8.326], [3.65, 12.57, 8.326], [2.45, 5.175, 8.499], [6.634, 11.918, 8.499], [0.43, 0.945, 8.73], [4.614, 7.689, 8.73], [4.364, 1.859, 8.908], [1.22, 8.602, 8.908], [2.452, 0.882, 9.282], [6.636, 7.625, 9.282], [5.877, 0.402, 9.359], [2.733, 7.146, 9.359], [0.571, 4.445, 9.516], [4.755, 11.188, 9.516], [4.005, 3.965, 9.614], [0.864, 10.709, 9.613], [2.151, 2.977, 10.011], [6.34, 9.722, 10.01], [6.022, 3.926, 10.221], [2.88, 10.674, 10.223], [0.867, 6.41, 10.405], [5.052, 13.152, 10.404], [3.82, 5.765, 10.595], [8.006, 12.506, 10.595], [6.145, 1.376, 11.188], [3.012, 8.129, 11.184], [1.819, 0.726, 11.305], [6.005, 7.473, 11.304], [4.024, 3.291, 11.826], [0.888, 10.036, 11.837], [0.697, 4.151, 11.848], [4.89, 10.893, 11.844], [6.089, 3.224, 12.152], [2.956, 9.973, 12.153], [2.123, 2.56, 12.182], [6.315, 9.306, 12.176], [8.268, 13.454, 12.372], [4.08, 6.715, 12.371], [7.659, 6.304, 12.425], [4.529, 13.049, 12.427], [5.831, 5.348, 12.937], [2.706, 12.085, 12.951], [2.301, 6.176, 13.148], [6.495, 12.897, 13.154], [0.235, 1.928, 13.183], [4.427, 8.68, 13.187], [3.127, 1.25, 13.45], [7.296, 7.995, 13.462], [3.928, 1.996, 15.4], [7.571, 2.063, 15.468], [2.327, 5.351, 15.333], [5.859, 5.245, 15.346], [4.693, 8.744, 15.463], [1.019, 8.617, 15.354], [6.524, 12.162, 15.38], [2.729, 12.018, 15.379], [3.874, 0.18, 18.447], [0.222, 0.18, 18.46], [5.212, 3.55, 18.433], [1.557, 3.593, 18.433], [6.631, 6.939, 18.387], [2.972, 6.964, 18.408], [7.474, 10.33, 18.412], [3.808, 10.353, 18.457], [2.725, 1.86, 21.406], [6.389, 1.86, 21.406], [3.901, 5.232, 21.406], [7.565, 5.232, 21.406], [5.077, 8.604, 21.406], [1.413, 8.604, 21.406], [6.253, 11.976, 21.406], [2.589, 11.976, 21.406], [3.969, 0.175, 24.382], [0.305, 0.175, 24.382], [5.145, 3.546, 24.382], [1.481, 3.546, 24.382], [6.321, 6.918, 24.382], [2.657, 6.918, 24.382], [7.497, 10.29, 24.382], [3.833, 10.29, 24.382]]}, "structure_relaxed_by_DFT": {"cell_angstrom": [[7.328, 0.0, 0.0], [1.041, 13.487, 0.0], [0.0, 0.0, 29.883]], "elements": ["O", "O", "O", "O", "O", "O", "O", "O", "Zr", "Zr", "Zr", "Zr", "Zr", "Zr", "Zr", "Zr", "O", "O", "O", "O", "O", "O", "O", "O", "O", "O", "O", "O", "O", "O", "O", "O", "Zr", "Zr", "Zr", "Zr", "Zr", "Zr", "Zr", "Zr", "O", "O", "O", "O", "O", "O", "O", "O", "O", "O", "O", "O", "O", "O", "O", "O", "Zr", "Zr", "Zr", "Zr", "Zr", "Zr", "Zr", "Zr", "O", "O", "O", "O", "O", "O", "O", "O", "Na", "Na", "Na", "Na", "Na", "Na", "Na", "Na", "Na", "Na", "Na", "Na", "Na", "Na", "Na", "Na", "Na", "Na", "Na", "Na", "Na", "Na", "Na", "Na", "Na", "Na", "Na", "Na", "Na", "Na", "Na", "Na"], "positions_angstrom": [[3.321, 3.567, 5.5], [7.505, 10.31, 5.5], [6.253, 2.902, 5.769], [3.109, 9.646, 5.769], [1.007, 5.459, 5.839], [5.191, 12.203, 5.839], [4.826, 6.27, 6.024], [1.682, 13.013, 6.024], [2.987, 5.273, 6.437], [7.171, 12.016, 6.437], [6.577, 4.881, 6.503], [3.433, 11.625, 6.503], [4.346, 2.312, 6.693], [1.203, 9.055, 6.693], [0.361, 1.599, 6.773], [4.546, 8.342, 6.773], [5.783, 0.697, 7.093], [2.639, 7.441, 7.093], [2.43, 1.574, 7.156], [6.615, 8.318, 7.156], [4.626, 4.116, 7.619], [1.482, 10.86, 7.619], [0.308, 3.471, 7.751], [4.493, 10.214, 7.751], [6.794, 5.826, 8.326], [3.65, 12.57, 8.326], [2.45, 5.175, 8.499], [6.634, 11.918, 8.499], [0.43, 0.945, 8.73], [4.614, 7.689, 8.73], [4.364, 1.859, 8.908], [1.22, 8.602, 8.908], [2.452, 0.882, 9.282], [6.636, 7.625, 9.282], [5.877, 0.402, 9.359], [2.733, 7.146, 9.359], [0.571, 4.445, 9.516], [4.755, 11.188, 9.516], [4.014, 3.958, 9.652], [0.874, 10.701, 9.652], [2.138, 2.979, 9.982], [6.327, 9.723, 9.984], [6.02, 3.943, 10.184], [2.879, 10.689, 10.189], [0.873, 6.405, 10.377], [5.058, 13.146, 10.376], [3.82, 5.764, 10.567], [8.006, 12.505, 10.566], [6.167, 1.388, 11.137], [3.031, 8.139, 11.134], [1.852, 0.73, 11.275], [6.041, 7.479, 11.276], [4.043, 3.243, 11.744], [0.905, 9.988, 11.75], [0.679, 4.128, 11.782], [4.871, 10.871, 11.785], [6.115, 3.207, 12.161], [2.981, 9.956, 12.167], [2.146, 2.568, 12.206], [6.339, 9.315, 12.204], [8.296, 13.447, 12.36], [4.108, 6.714, 12.36], [7.668, 6.291, 12.434], [4.533, 13.033, 12.434], [5.8, 5.36, 12.88], [2.666, 12.098, 12.89], [2.326, 6.178, 13.093], [6.519, 12.902, 13.095], [0.245, 1.897, 13.15], [4.439, 8.647, 13.156], [3.138, 1.222, 13.427], [7.313, 7.969, 13.44], [3.886, 1.926, 15.398], [7.599, 2.097, 15.422], [2.347, 5.257, 15.233], [5.857, 5.153, 15.285], [4.754, 8.78, 15.428], [1.014, 8.569, 15.341], [6.51, 12.092, 15.296], [2.713, 11.889, 15.332], [3.898, 0.147, 18.413], [0.249, 0.186, 18.37], [5.227, 3.531, 18.359], [1.582, 3.612, 18.37], [6.58, 6.911, 18.364], [2.953, 6.961, 18.327], [7.45, 10.336, 18.327], [3.782, 10.353, 18.391], [2.734, 1.859, 21.349], [6.398, 1.859, 21.349], [3.91, 5.231, 21.349], [7.574, 5.231, 21.349], [5.086, 8.603, 21.349], [1.422, 8.603, 21.349], [6.263, 11.974, 21.349], [2.599, 11.974, 21.349], [3.978, 0.173, 24.325], [0.314, 0.173, 24.325], [5.154, 3.545, 24.325], [1.49, 3.545, 24.325], [6.33, 6.917, 24.325], [2.666, 6.917, 24.325], [7.507, 10.288, 24.325], [3.842, 10.288, 24.325]]}, "work_of_adhesion_is_capped": "The calculated work to part is larger than the metal's own work of cohesion, so the work of adhesion is the latter. The work to part is the interface's, and a margin of under about 0.1 J/m² doesn't settle which would break first.", "notes_on_the_results": {"warnings": ["The first layer's atoms have moved sideways against one another by 1.0 Å in rms, so that layer has turned or rearranged under the rest of the film, and the results are for that structure. In PET-MAD this placing takes 0.59 J/m² to part, against a median of 0.58 for all 16."]}, "run_times": ["search of a film's placings with PET-MAD (104 atoms): 90 s on 16 vCPUs (AMD EPYC).", "r²SCAN+rVV10 relaxation of a slab, 5 runs (32 to 104 atoms): 15 to 394 s each on 16 vCPUs (AMD EPYC, Intel Xeon).", "r²SCAN+rVV10 levels of a slab (104 atoms): 49 s on 16 vCPUs (AMD EPYC)."]}